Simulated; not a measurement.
{"material": "monolayer WSe₂ on Td-MoTe₂", "family": "contacts to monolayer semiconductors", "design": {"channel": "WSe2", "contact": "Td-MoTe2", "face": null}, "system": "monolayer WSe₂ on Td-MoTe₂", "channel": "WSe₂", "contact": "Td-MoTe₂", "contact_structure": "Td, of 1T′ sheets", "contact_face": "(001)", "method": "One unstrained sheet on a slab of the contact, relaxed in r²SCAN+rVV10 by our DFT code, with 0.1 eV of Gaussian smearing, from a structure that the learned potential PET-MAD had chosen and relaxed. The free sheet's HSE06 band edges, with spin–orbit shifts from r²SCAN in VASP, are placed by the electrostatic potential at the sheet's innermost atoms. The values are the cells' weighted mean.", "check_against_measurements": {"summary": "Against published spectra of 18 monolayers on clean conductors (such as those of Bruix et al.), hole barriers were 0.20 eV off (root mean square, and 0.64 at worst), and the change from one channel to another 0.13 eV off, while three monolayer transistors' electron barriers (Xing et al. and Liu et al.) were 0.16 to 0.63 eV under the calculated ones. The change from one contact to another is much less sure: in those spectra it was 0.23 eV off, no better than predicting no change (0.20), and in devices, mostly of thicker flakes that were calculated as one sheet, it was 0.34 eV off against 0.42, a gain that rests on one laboratory's series, with only 5 of 14 large calculated changes measured at half their size or more. One more measured contact gave no result, as its relaxation didn't settle. A later comparison, with one spectrum each of MoSSe, WSSe, PtTe₂, phosphorene, arsenene and PbI₂ (such as that of Sakano et al.), was worse: their hole barriers were 0.38 eV off (0.73 for phosphorene), and a change of channel 0.41 eV, against 0.73 for predicting none. Beyond those, only the dichalcogenides of Mo and W, PtSe₂, InSe and GaSe were compared. The other properties, the metallic compounds and most of the other contacts weren't.", "properties": {"electron barrier": {"bar": "missed, with an error of 0.23 eV in a change of contact in spectra, against 0.20 for predicting no change, though it met the bar in devices and, over all the spectra, for a change of channel", "least_change_taken_as_resolved": "0.45 eV"}, "hole barrier": {"bar": "missed, with an error of 0.23 eV in a change of contact in spectra, against 0.20 for predicting no change, though it met the bar in devices and, over all the spectra, for a change of channel", "least_change_taken_as_resolved": "0.45 eV"}}, "failed": {"a barrier's change between two contacts, against spectra": "an error in a change of 0.23 eV, against a bar of 0.40 and 0.20 for predicting no change, though it beat that against devices"}}, "limits": "This is an ideal, clean and static contact to an undoped sheet, unlike a metal that is evaporated straight onto one. The free sheet's edges are moved rigidly, which leaves out the contact's screening of the gap and the mixing of their states. Barriers read from transistors can be far lower. Only pure Fe, Co and Ni have spin, and no charge density wave is looked for, though a contact's free top layer can relax into one. The sheet can shift one thin slab's work function by up to about 0.3 eV.", "definitions": "The electron barrier is the sheet's conduction edge less the Fermi level, and the hole barrier the Fermi level less its valence edge. The spacing is between the two facing planes of atoms. The work of separation parts the two without letting either relax.", "free_sheet": {"structure": "2H", "lattice_A": [3.299, 3.299], "ionisation_energy_eV": 5.229, "electron_affinity_eV": 3.48}, "values": {"electron_barrier_eV": 1.192, "hole_barrier_eV": 0.557, "work_function_of_slab_underside_eV": 4.644, "vacuum_level_change_on_adding_sheet_eV": 0.038, "rigid_work_of_separation_J_per_m2": 0.273, "spacing_between_outer_planes_A": 3.522}, "cells": [{"contact_thickness": "2 layers", "contact_strains": [0.0436, -0.0184], "area_A2": 113.09, "weight": 0.489, "values": {"electron_barrier_eV": 1.245, "hole_barrier_eV": 0.504, "work_function_of_slab_underside_eV": 4.701, "vacuum_level_change_on_adding_sheet_eV": 0.034, "rigid_work_of_separation_J_per_m2": 0.269, "spacing_between_outer_planes_A": 3.516}, "largest_force_eV_per_A": 0.014, "structure_from_learned_potential": {"cell_A": [[-6.598, 0.0, 0.0], [0.0, -17.141, 0.0], [0.0, 0.0, 32.039]], "symbols": ["W", "Se", "Se", "W", "Se", "Se", "W", "Se", "Se", "W", "Se", "Se", "W", "Se", "Se", "W", "Se", "Se", "W", "Se", "Se", "W", "Se", "Se", "W", "Se", "Se", "W", "Se", "Se", "W", "Se", "Se", "W", "Se", "Se", "Te", "Te", "Te", "Te", "Te", "Te", "Te", "Te", "Te", "Te", "Mo", "Mo", "Mo", "Mo", "Mo", "Mo", "Mo", "Mo", "Mo", "Mo", "Te", "Te", "Te", "Te", "Te", "Te", "Te", "Te", "Te", "Te", "Te", "Te", "Te", "Te", "Te", "Te", "Te", "Te", "Te", "Te", "Mo", "Mo", "Mo", "Mo", "Mo", "Mo", "Mo", "Mo", "Mo", "Mo", "Te", "Te", "Te", "Te", "Te", "Te", "Te", "Te", "Te", "Te"], "positions_A": [[-8.679, -30.32, 23.353], [-8.674, -28.403, 24.998], [-8.668, -28.429, 21.666], [-5.375, -30.323, 23.356], [-5.373, -28.404, 24.999], [-5.371, -28.437, 21.671], [-7.024, -27.465, 23.326], [-7.026, -25.555, 24.982], [-7.025, -25.565, 21.655], [-8.675, -24.606, 23.314], [-8.673, -22.711, 24.991], [-8.667, -22.69, 21.659], [-3.725, -27.464, 23.323], [-3.726, -25.556, 24.98], [-3.729, -25.561, 21.65], [-5.377, -24.605, 23.317], [-5.374, -22.709, 24.992], [-5.37, -22.688, 21.664], [-7.024, -21.748, 23.335], [-7.026, -19.856, 25.02], [-7.028, -19.823, 21.697], [-8.678, -18.889, 23.364], [-8.675, -16.992, 25.039], [-8.671, -16.984, 21.703], [-3.724, -21.747, 23.334], [-3.726, -19.859, 25.021], [-3.727, -19.832, 21.686], [-5.374, -18.892, 23.366], [-5.372, -16.991, 25.038], [-5.365, -16.983, 21.716], [-7.027, -16.039, 23.377], [-7.027, -14.123, 25.027], [-7.028, -14.149, 21.706], [-3.722, -16.033, 23.374], [-3.726, -14.121, 25.028], [-3.727, -14.14, 21.691], [0.218, 0.011, 18.193], [0.263, -3.429, 18.181], [0.238, -6.845, 18.182], [0.234, -10.265, 18.18], [0.268, -13.686, 18.179], [-3.071, -15.417, 17.623], [-3.074, -1.696, 17.618], [-3.08, -5.134, 17.608], [-3.078, -8.559, 17.597], [-3.079, -11.981, 17.608], [-5.64, -15.424, 16.246], [-5.642, -1.694, 16.246], [-5.64, -5.139, 16.229], [-5.645, -8.558, 16.231], [-5.64, -11.977, 16.229], [-1.433, 0.012, 16.071], [-1.43, -3.417, 16.076], [-1.433, -6.844, 16.063], [-1.433, -10.274, 16.061], [-1.429, -13.702, 16.076], [-3.994, 0.01, 14.724], [-3.993, -3.413, 14.727], [-3.994, -6.847, 14.712], [-3.995, -10.272, 14.712], [-3.993, -13.707, 14.728], [-0.72, -15.414, 14.124], [-0.721, -1.703, 14.124], [-0.73, -5.125, 14.116], [-0.726, -8.557, 14.112], [-0.73, -11.992, 14.116], [-4.684, -15.427, 11.068], [-4.684, -1.714, 11.068], [-4.684, -5.142, 11.068], [-4.684, -8.57, 11.068], [-4.684, -11.999, 11.068], [-1.354, 0.0, 10.463], [-1.354, -3.428, 10.463], [-1.354, -6.856, 10.463], [-1.354, -10.284, 10.463], [-1.354, -13.713, 10.463], [-5.36, 0.0, 9.113], [-5.36, -3.428, 9.113], [-5.36, -6.856, 9.113], [-5.36, -10.284, 9.113], [-5.36, -13.713, 9.113], [-2.986, -15.427, 8.952], [-2.986, -1.714, 8.952], [-2.986, -5.142, 8.952], [-2.986, -8.57, 8.952], [-2.986, -11.999, 8.952], [-0.396, -15.427, 7.571], [-0.396, -1.714, 7.571], [-0.396, -5.142, 7.571], [-0.396, -8.57, 7.571], [-0.396, -11.999, 7.571], [-3.652, 0.0, 7.0], [-3.652, -3.428, 7.0], [-3.652, -6.856, 7.0], [-3.652, -10.284, 7.0], [-3.652, -13.713, 7.0]]}, "structure_after_dft": {"cell_A": [[-6.598, 0.0, 0.0], [0.0, -17.141, 0.0], [0.0, 0.0, 32.039]], "symbols": ["W", "Se", "Se", "W", "Se", "Se", "W", "Se", "Se", "W", "Se", "Se", "W", "Se", "Se", "W", "Se", "Se", "W", "Se", "Se", "W", "Se", "Se", "W", "Se", "Se", "W", "Se", "Se", "W", "Se", "Se", "W", "Se", "Se", "Te", "Te", "Te", "Te", "Te", "Te", "Te", "Te", "Te", "Te", "Mo", "Mo", "Mo", "Mo", "Mo", "Mo", "Mo", "Mo", "Mo", "Mo", "Te", "Te", "Te", "Te", "Te", "Te", "Te", "Te", "Te", "Te", "Te", "Te", "Te", "Te", "Te", "Te", "Te", "Te", "Te", "Te", "Mo", "Mo", "Mo", "Mo", "Mo", "Mo", "Mo", "Mo", "Mo", "Mo", "Te", "Te", "Te", "Te", "Te", "Te", "Te", "Te", "Te", "Te"], "positions_A": [[-8.68, -30.317, 23.337], [-8.672, -28.398, 24.98], [-8.67, -28.429, 21.642], [-5.374, -30.325, 23.338], [-5.372, -28.402, 24.978], [-5.369, -28.439, 21.652], [-7.022, -27.466, 23.304], [-7.025, -25.555, 24.959], [-7.028, -25.565, 21.632], [-8.676, -24.605, 23.293], [-8.671, -22.712, 24.972], [-8.67, -22.69, 21.635], [-3.722, -27.462, 23.304], [-3.728, -25.553, 24.96], [-3.73, -25.561, 21.625], [-5.376, -24.604, 23.293], [-5.373, -22.71, 24.97], [-5.369, -22.684, 21.642], [-7.024, -21.747, 23.314], [-7.027, -19.857, 25.002], [-7.032, -19.819, 21.683], [-8.681, -18.888, 23.348], [-8.673, -16.992, 25.025], [-8.673, -16.984, 21.683], [-3.72, -21.747, 23.315], [-3.726, -19.861, 25.005], [-3.727, -19.831, 21.665], [-5.372, -18.893, 23.349], [-5.37, -16.992, 25.022], [-5.363, -16.981, 21.702], [-7.025, -16.042, 23.36], [-7.028, -14.122, 25.01], [-7.033, -14.15, 21.694], [-3.718, -16.031, 23.359], [-3.726, -14.119, 25.012], [-3.727, -14.141, 21.671], [0.251, 0.003, 18.143], [0.292, -3.441, 18.145], [0.279, -6.853, 18.147], [0.267, -10.275, 18.146], [0.298, -13.694, 18.141], [-3.087, -15.426, 17.603], [-3.086, -1.707, 17.603], [-3.092, -5.142, 17.597], [-3.085, -8.568, 17.595], [-3.091, -11.988, 17.597], [-5.628, -15.422, 16.202], [-5.629, -1.714, 16.206], [-5.624, -5.147, 16.192], [-5.628, -8.564, 16.2], [-5.625, -11.983, 16.193], [-1.448, 0.003, 16.047], [-1.444, -3.426, 16.059], [-1.443, -6.855, 16.053], [-1.444, -10.276, 16.048], [-1.444, -13.706, 16.06], [-3.986, 0.002, 14.682], [-3.979, -3.423, 14.684], [-3.978, -6.856, 14.677], [-3.98, -10.276, 14.676], [-3.979, -13.709, 14.684], [-0.758, -15.419, 14.105], [-0.755, -1.714, 14.105], [-0.763, -5.138, 14.104], [-0.754, -8.564, 14.1], [-0.762, -11.996, 14.103], [-4.684, -15.427, 11.12], [-4.684, -1.714, 11.12], [-4.684, -5.142, 11.12], [-4.684, -8.57, 11.12], [-4.684, -11.999, 11.12], [-1.354, 0.0, 10.525], [-1.354, -3.428, 10.525], [-1.354, -6.856, 10.525], [-1.354, -10.284, 10.525], [-1.354, -13.713, 10.525], [-5.36, 0.0, 9.167], [-5.36, -3.428, 9.167], [-5.36, -6.856, 9.167], [-5.36, -10.284, 9.167], [-5.36, -13.713, 9.167], [-2.986, -15.427, 9.001], [-2.986, -1.714, 9.001], [-2.986, -5.142, 9.001], [-2.986, -8.57, 9.001], [-2.986, -11.999, 9.001], [-0.396, -15.427, 7.626], [-0.396, -1.714, 7.626], [-0.396, -5.142, 7.626], [-0.396, -8.57, 7.626], [-0.396, -11.999, 7.626], [-3.652, 0.0, 7.049], [-3.652, -3.428, 7.049], [-3.652, -6.856, 7.049], [-3.652, -10.284, 7.049], [-3.652, -13.713, 7.049]]}}, {"contact_thickness": "2 layers", "contact_strains": [0.006, -0.0301], "area_A2": 150.78, "weight": 0.511, "values": {"electron_barrier_eV": 1.141, "hole_barrier_eV": 0.608, "work_function_of_slab_underside_eV": 4.589, "vacuum_level_change_on_adding_sheet_eV": 0.042, "rigid_work_of_separation_J_per_m2": 0.276, "spacing_between_outer_planes_A": 3.527}, "largest_force_eV_per_A": 0.014, "structure_from_learned_potential": {"cell_A": [[-3.299, 11.427, 0.0], [-13.195, 0.0, 0.0], [0.0, 0.0, 32.413]], "symbols": ["W", "Se", "Se", "W", "Se", "Se", "W", "Se", "Se", "W", "Se", "Se", "W", "Se", "Se", "W", "Se", "Se", "W", "Se", "Se", "W", "Se", "Se", "W", "Se", "Se", "W", "Se", "Se", "W", "Se", "Se", "W", "Se", "Se", "W", "Se", "Se", "W", "Se", "Se", "W", "Se", "Se", "W", "Se", "Se", "Te", "Te", "Te", "Te", "Te", "Te", "Te", "Te", "Te", "Te", "Te", "Te", "Te", "Te", "Mo", "Mo", "Mo", "Mo", "Mo", "Mo", "Mo", "Mo", "Mo", "Mo", "Mo", "Mo", "Mo", "Mo", "Te", "Te", "Te", "Te", "Te", "Te", "Te", "Te", "Te", "Te", "Te", "Te", "Te", "Te", "Te", "Te", "Te", "Te", "Te", "Te", "Te", "Te", "Te", "Te", "Te", "Te", "Te", "Te", "Mo", "Mo", "Mo", "Mo", "Mo", "Mo", "Mo", "Mo", "Mo", "Mo", "Mo", "Mo", "Mo", "Mo", "Te", "Te", "Te", "Te", "Te", "Te", "Te", "Te", "Te", "Te", "Te", "Te", "Te", "Te"], "positions_A": [[-15.113, 7.789, 23.729], [-15.117, 9.692, 25.395], [-15.116, 9.694, 22.063], [-16.764, 10.648, 23.732], [-16.766, 12.55, 25.403], [-16.763, 12.564, 22.079], [-18.417, 13.506, 23.74], [-18.411, 15.408, 25.406], [-18.408, 15.408, 22.07], [-20.059, 16.355, 23.741], [-20.058, 18.265, 25.399], [-20.058, 18.252, 22.071], [-11.814, 7.788, 23.737], [-11.821, 9.691, 25.402], [-11.817, 9.692, 22.073], [-13.47, 10.646, 23.734], [-13.469, 12.546, 25.407], [-13.469, 12.557, 22.075], [-15.115, 13.508, 23.746], [-15.114, 15.412, 25.41], [-15.102, 15.418, 22.089], [-16.764, 16.364, 23.74], [-16.764, 18.268, 25.4], [-16.757, 18.263, 22.067], [-8.507, 7.789, 23.741], [-8.512, 9.692, 25.405], [-8.512, 9.691, 22.074], [-10.168, 10.639, 23.742], [-10.17, 12.542, 25.412], [-10.173, 12.542, 22.087], [-11.82, 13.5, 23.748], [-11.812, 15.405, 25.413], [-11.81, 15.404, 22.083], [-13.457, 16.363, 23.75], [-13.46, 18.27, 25.408], [-13.449, 18.264, 22.082], [-5.213, 7.789, 23.732], [-5.214, 9.693, 25.398], [-5.216, 9.697, 22.067], [-6.866, 10.647, 23.736], [-6.865, 12.546, 25.407], [-6.87, 12.552, 22.072], [-8.518, 13.494, 23.749], [-8.513, 15.404, 25.411], [-8.517, 15.392, 22.089], [-10.164, 16.357, 23.748], [-10.157, 18.266, 25.405], [-10.157, 18.256, 22.072], [-10.306, 9.817, 18.56], [-4.184, 8.184, 18.549], [-11.277, 6.54, 18.553], [-5.126, 4.933, 18.543], [-12.206, 3.264, 18.542], [-6.051, 1.666, 18.548], [0.065, 0.004, 18.546], [-6.786, 10.632, 17.993], [-13.859, 8.996, 17.98], [-7.738, 7.366, 17.983], [-1.611, 5.732, 17.979], [-8.68, 4.106, 17.965], [-2.546, 2.47, 17.982], [-9.614, 0.838, 17.972], [-9.182, 11.255, 16.581], [-3.06, 9.617, 16.567], [-10.133, 7.985, 16.585], [-4.002, 6.363, 16.567], [-11.078, 4.72, 16.574], [-4.94, 3.101, 16.57], [-12.015, 1.451, 16.566], [-11.864, 10.201, 16.384], [-5.745, 8.574, 16.382], [-12.815, 6.935, 16.377], [-6.684, 5.312, 16.374], [-13.755, 3.67, 16.374], [-7.619, 2.042, 16.378], [-1.5, 0.408, 16.381], [-8.143, 9.194, 15.001], [-15.206, 7.561, 14.985], [-9.086, 5.93, 14.997], [-2.954, 4.301, 14.987], [-10.02, 2.663, 14.993], [-3.896, 1.034, 14.996], [-14.259, 10.821, 14.99], [-7.441, 0.216, 14.403], [-4.626, 10.015, 14.399], [-11.684, 8.379, 14.404], [-5.566, 6.755, 14.395], [-12.63, 5.114, 14.395], [-6.503, 3.486, 14.395], [-13.576, 1.848, 14.395], [-8.12, 10.954, 11.145], [-15.189, 9.322, 11.145], [-9.062, 7.689, 11.145], [-2.936, 6.056, 11.145], [-10.005, 4.424, 11.145], [-3.879, 2.792, 11.145], [-10.947, 1.159, 11.145], [-11.624, 10.13, 10.558], [-5.498, 8.497, 10.558], [-12.567, 6.865, 10.558], [-6.441, 5.232, 10.558], [-13.51, 3.6, 10.558], [-7.383, 1.967, 10.558], [-1.257, 0.335, 10.558], [-9.218, 9.488, 9.16], [-3.092, 7.856, 9.16], [-10.16, 6.224, 9.16], [-4.034, 4.591, 9.16], [-11.103, 2.959, 9.16], [-4.977, 1.326, 9.16], [-15.344, 11.121, 9.16], [-6.543, 10.534, 8.976], [-13.611, 8.901, 8.976], [-7.485, 7.269, 8.976], [-14.554, 5.636, 8.976], [-8.428, 4.004, 8.976], [-2.301, 2.371, 8.976], [-9.37, 0.739, 8.976], [-6.965, 0.098, 7.556], [-4.138, 9.893, 7.556], [-11.207, 8.26, 7.556], [-5.08, 6.628, 7.556], [-12.149, 4.995, 7.556], [-6.023, 3.363, 7.556], [-13.092, 1.73, 7.556], [-7.632, 9.066, 7.0], [-14.701, 7.433, 7.0], [-8.574, 5.801, 7.0], [-2.448, 4.168, 7.0], [-9.517, 2.536, 7.0], [-3.391, 0.904, 7.0], [-13.758, 10.698, 7.0]]}, "structure_after_dft": {"cell_A": [[-3.299, 11.427, 0.0], [-13.195, 0.0, 0.0], [0.0, 0.0, 32.413]], "symbols": ["W", "Se", "Se", "W", "Se", "Se", "W", "Se", "Se", "W", "Se", "Se", "W", "Se", "Se", "W", "Se", "Se", "W", "Se", "Se", "W", "Se", "Se", "W", "Se", "Se", "W", "Se", "Se", "W", "Se", "Se", "W", "Se", "Se", "W", "Se", "Se", "W", "Se", "Se", "W", "Se", "Se", "W", "Se", "Se", "Te", "Te", "Te", "Te", "Te", "Te", "Te", "Te", "Te", "Te", "Te", "Te", "Te", "Te", "Mo", "Mo", "Mo", "Mo", "Mo", "Mo", "Mo", "Mo", "Mo", "Mo", "Mo", "Mo", "Mo", "Mo", "Te", "Te", "Te", "Te", "Te", "Te", "Te", "Te", "Te", "Te", "Te", "Te", "Te", "Te", "Te", "Te", "Te", "Te", "Te", "Te", "Te", "Te", "Te", "Te", "Te", "Te", "Te", "Te", "Mo", "Mo", "Mo", "Mo", "Mo", "Mo", "Mo", "Mo", "Mo", "Mo", "Mo", "Mo", "Mo", "Mo", "Te", "Te", "Te", "Te", "Te", "Te", "Te", "Te", "Te", "Te", "Te", "Te", "Te", "Te"], "positions_A": [[-15.11, 7.79, 23.658], [-15.118, 9.693, 25.324], [-15.112, 9.696, 21.988], [-16.762, 10.649, 23.657], [-16.766, 12.55, 25.331], [-16.763, 12.57, 22.009], [-18.417, 13.508, 23.669], [-18.412, 15.408, 25.337], [-18.41, 15.408, 21.995], [-20.058, 16.352, 23.67], [-20.057, 18.265, 25.325], [-20.056, 18.25, 21.997], [-11.814, 7.788, 23.67], [-11.822, 9.691, 25.334], [-11.82, 9.691, 22.004], [-13.469, 10.648, 23.666], [-13.47, 12.546, 25.341], [-13.468, 12.559, 22.004], [-15.112, 13.509, 23.678], [-15.115, 15.414, 25.344], [-15.101, 15.423, 22.028], [-16.765, 16.365, 23.672], [-16.766, 18.269, 25.332], [-16.757, 18.263, 21.993], [-8.503, 7.791, 23.676], [-8.508, 9.695, 25.337], [-8.511, 9.691, 22.002], [-10.166, 10.636, 23.674], [-10.169, 12.54, 25.343], [-10.178, 12.54, 22.023], [-11.82, 13.502, 23.683], [-11.808, 15.406, 25.35], [-11.813, 15.405, 22.014], [-13.453, 16.365, 23.688], [-13.458, 18.274, 25.343], [-13.446, 18.266, 22.02], [-5.212, 7.788, 23.658], [-5.21, 9.693, 25.323], [-5.218, 9.698, 21.99], [-6.864, 10.648, 23.665], [-6.862, 12.545, 25.337], [-6.87, 12.551, 21.996], [-8.517, 13.49, 23.679], [-8.511, 15.401, 25.34], [-8.52, 15.388, 22.021], [-10.163, 16.356, 23.678], [-10.151, 18.266, 25.335], [-10.161, 18.256, 21.999], [-10.284, 9.801, 18.488], [-4.159, 8.168, 18.479], [-11.251, 6.525, 18.48], [-5.096, 4.92, 18.472], [-12.179, 3.249, 18.471], [-6.026, 1.652, 18.48], [0.091, -0.015, 18.478], [-6.81, 10.618, 17.938], [-13.88, 8.978, 17.925], [-7.759, 7.354, 17.93], [-1.629, 5.72, 17.922], [-8.698, 4.091, 17.918], [-2.567, 2.459, 17.929], [-9.636, 0.819, 17.922], [-9.182, 11.255, 16.518], [-3.058, 9.61, 16.503], [-10.131, 7.982, 16.518], [-3.997, 6.363, 16.5], [-11.074, 4.714, 16.507], [-4.938, 3.1, 16.505], [-12.013, 1.442, 16.503], [-11.885, 10.186, 16.342], [-5.765, 8.559, 16.341], [-12.831, 6.922, 16.331], [-6.704, 5.299, 16.334], [-13.772, 3.658, 16.332], [-7.642, 2.027, 16.341], [-1.52, 0.393, 16.343], [-8.136, 9.19, 14.948], [-15.198, 7.556, 14.928], [-9.079, 5.925, 14.942], [-2.946, 4.295, 14.933], [-10.015, 2.653, 14.94], [-3.89, 1.027, 14.944], [-14.253, 10.814, 14.936], [-7.486, 0.214, 14.366], [-4.67, 10.012, 14.362], [-11.726, 8.377, 14.361], [-5.611, 6.752, 14.356], [-12.672, 5.109, 14.355], [-6.55, 3.483, 14.36], [-13.62, 1.842, 14.359], [-8.12, 10.954, 11.272], [-15.189, 9.322, 11.272], [-9.062, 7.689, 11.272], [-2.936, 6.056, 11.272], [-10.005, 4.424, 11.272], [-3.879, 2.792, 11.272], [-10.947, 1.159, 11.272], [-11.624, 10.13, 10.68], [-5.498, 8.497, 10.68], [-12.567, 6.865, 10.68], [-6.441, 5.232, 10.68], [-13.51, 3.6, 10.68], [-7.383, 1.967, 10.68], [-1.257, 0.335, 10.68], [-9.218, 9.488, 9.294], [-3.092, 7.856, 9.294], [-10.16, 6.224, 9.294], [-4.034, 4.591, 9.294], [-11.103, 2.959, 9.294], [-4.977, 1.326, 9.294], [-15.344, 11.121, 9.294], [-6.543, 10.534, 9.107], [-13.611, 8.901, 9.107], [-7.485, 7.269, 9.107], [-14.554, 5.636, 9.107], [-8.428, 4.004, 9.107], [-2.301, 2.371, 9.107], [-9.37, 0.739, 9.107], [-6.965, 0.098, 7.711], [-4.138, 9.893, 7.711], [-11.207, 8.26, 7.711], [-5.08, 6.628, 7.711], [-12.149, 4.995, 7.711], [-6.023, 3.363, 7.711], [-13.092, 1.73, 7.711], [-7.632, 9.066, 7.134], [-14.701, 7.433, 7.134], [-8.574, 5.801, 7.134], [-2.448, 4.168, 7.134], [-9.517, 2.536, 7.134], [-3.391, 0.904, 7.134], [-13.758, 10.698, 7.134]]}}], "run_times": ["starting structure from the learned potential PET-MAD, 2 runs (96 to 132 atoms): 29 to 58 s each on 16 vCPUs (AMD EPYC, Intel Xeon).", "r²SCAN+rVV10 relaxation in our DFT code, 2 runs (96 to 132 atoms): 2,132 to 2,398 s each on 60 vCPUs (AMD EPYC, Intel Xeon).", "r²SCAN+rVV10 single point in our DFT code, 2 runs (96 to 132 atoms): 132 to 302 s each on 60 vCPUs (AMD EPYC).", "r²SCAN+rVV10 single points on the whole and its two parts in our DFT code (96 atoms): 198 s on 60 vCPUs (AMD EPYC).", "r²SCAN+rVV10 single points on the whole and its two parts in our DFT code (132 atoms): 260 s on 60 vCPUs (AMD EPYC)."]}